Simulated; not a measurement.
{"formula": "Sn2SiS4", "space_group": "Cm", "property": "electric field gradients and quadrupole couplings", "method": {"name": "r²SCAN+rVV10", "program": "dft", "known_error": "In our tests on 74 crystals, 83 quadrupole couplings of various elements lay typically 10% from the measured ones, and within 25% four times in five, though small ones can be far off."}, "notes": ["The gradients are for atoms at rest. Vzz is the tensor's principal value of largest size. A coupling is the size of eQVzz/h, for the isotope's tabulated quadrupole moment Q (Stone, IAEA, INDC(NDS)-0833, 2021). A site's number counts its element's sites in the structure's order.", "Spin–orbit coupling is left out, which can move the gradients at and beside Sn. In our tests it moved some heavy elements' by next to nothing, and Bi's in Bi₂Se₃ by over half."], "caution": "Some of these results are doubtful; see the notes after them.", "structure": {"cell": {"a": 8.311, "b": 7.556, "c": 5.852, "beta": 111.64}, "sites": [["Sn", "4b", 0, 0.2307, 0], ["Si", "2a", 0.4016, 0, 0.5425], ["S", "2a", 0.2609, 0, 0.7834], ["S", "2a", 0.6582, 0, 0.8257], ["S", "4b", 0.3585, 0.2442, 0.3571]], "relaxed_in": "r²SCAN+rVV10", "starting_structure": "a calculated one from the Alexandria database"}, "values": {"sites": {"Sn": {"Vzz_1e21_V_per_m2": 6.44, "asymmetry": 0.74}, "Si": {"Vzz_1e21_V_per_m2": 1.83, "asymmetry": 0.87}, "S1": {"Vzz_1e21_V_per_m2": 6.42, "asymmetry": 0.74, "Vzz_axis": "at 14° to its shortest bond (to Si)", "isotope": "33S", "quadrupole_coupling_size_MHz": 10.8, "highest_NQR_line_MHz": 5.85}, "S2": {"Vzz_1e21_V_per_m2": 6.43, "asymmetry": 0.5, "Vzz_axis": "at 12° to its shortest bond (to Si)", "isotope": "33S", "quadrupole_coupling_size_MHz": 10.8, "highest_NQR_line_MHz": 5.62}, "S3": {"Vzz_1e21_V_per_m2": 8.24, "asymmetry": 0.71, "Vzz_axis": "towards a neighbouring Si", "isotope": "33S", "quadrupole_coupling_size_MHz": 13.8, "highest_NQR_line_MHz": 7.47}}}, "ground_state": {"method": "r²SCAN+rVV10", "program": "dft", "energy_above_hull_meV_per_atom": 106, "magnetic_order": "none"}, "notes_on_the_results": {"notes": ["By Löwdin's projections, S1's p orbital along the axis of Vzz holds 1.39 electrons, and the two across it 1.60 each on average; S2's p orbital along the axis of Vzz holds 1.39 electrons, and the two across it 1.60 each on average; S3's p orbital along the axis of Vzz holds 1.35 electrons, and the two across it 1.63 each on average. These counts move charge from anions to cations, so they compare only between sites with like neighbours, and to about 0.03 electron. In our tests such counts followed large changes of a gradient, but not always those of about 10%.", "Where the asymmetry is near 1, Vzz's sign and axis say little.", "The remaining notes are on the crystal's structure and ground state.", "Another structure of this formula, one built by analogy with a form of Pb₂SiSe₄, in space group P2_1/c, lies 102 meV per atom below the crystal.", "At its size, the gap in r²SCAN+rVV10 is typically 20 to 40% too narrow, by our tests, and can be under half the real one."]}, "run_times": {"this_property": ["r²SCAN+rVV10 single point with electric field gradients (7 atoms, 245 k-points): 20 s on 4 vCPUs (Intel Xeon).", "r²SCAN+rVV10 single point (7 atoms, 245 k-points): 26 s on 4 vCPUs (Intel Xeon).", "Together these used 3.1 vCPU-minutes."]}}